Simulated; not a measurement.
{"fragment": "Al(CH3)2Cp", "formula": "AlC7H11", "abbreviations": {"Cp": "cyclopentadienyl, C5H5"}, "face": "Ni₂Al₃(10-11)", "about": "Part of a network of reactions for the thermal atomic layer deposition of Ni2Al3 on itself. The slab was cut from the crystal at rev-vdW-DF2's lattice (a = 4.023, c = 4.895 Å), and is 8.5 Å thick, with its lowest 56% of atoms held and Al outermost. In rev-vdW-DF2 it had the lowest surface energy of 27 endings of 9 low-index faces that aren't polar, each in its smallest cell, at chemical potentials midway between those of the film's equilibria with its two neighbouring solids. In rev-vdW-DF2's tests of this slab with Cl, CO and an adatom, a finer k-mesh than the energies' moved an energy of adsorption by up to 0.01 eV (0.9%), a wider cell (where the site was the same) by 0.01 eV (0.9%), and more held layers by 0.04 eV (2.9%), where the percentages are of those energies' mean size.", "method": "Plane-wave PAW DFT. rev-vdW-DF2 made the structures and vibrations, from starts that learned potentials proposed, and r²SCAN+rVV10, optB88-vdW and RPBE are single points on those structures. optB88-vdW is close kin to rev-vdW-DF2, so their agreement shows little, and RPBE has no dispersion, so it binds large fragments too weakly. A star marks what is adsorbed. Each fragment is alone in its cell on a clean face, where a film that grows is crowded and rough. Energies are electronic, with no zero-point energy unless they say so. The slab is Al60Ni30, with its lowest 50 atoms held, in a cell of 1.21 nm² by 27.5 Å, with a dipole correction. Its k-mesh is 2×2 shifted for structures and 3×3 for energies, which are extrapolated from a Gaussian smearing of 0.2 eV. Each energy had a search for lower electronic states. rev-vdW-DF2's also tested for a magnet, and the other methods have spin only where it found one. Free molecules and solids were relaxed in rev-vdW-DF2 too, in cells and meshes of their own, and each method has one cutoff for them and the slab. Atoms count as bonded within 1.22 times the sum of their covalent radii plus 0.1 Å, and hollows of different stacking aren't told apart. Wavenumbers are with the slab held still, so by the reduced mass the stretch of a bond to one of its atoms is too low, by up to about half where that atom is much the lighter.", "search": "The learned potential PET-MAD relaxed 112 starts, which were made by docking it at random sites. It then tried 96 changes to the lowest. Another learned potential relaxed 144 more starts. DFT relaxed 5 of the proposed structures.", "known_errors": ["Against 9 binding energies of H, O and small molecules on Ru, Rh and Ir, derived from measurements, the mean absolute error was 0.33 eV (29% of the mean size) in rev-vdW-DF2, 0.49 (43%) in r²SCAN+rVV10, 0.33 (29%) in optB88-vdW and 0.29 (25%) in RPBE. In rev-vdW-DF2, all of them were too strong. RPBE's error is mostly that of NH₃ and two alkanes, which it binds too weakly or not at all. In rev-vdW-DF2, 7 differences between them of over 0.2 eV (0.61 on average) were 25% off, and 100% had the right sign. So rev-vdW-DF2 missed our pass mark (0.2 eV and 25%, with differences under 50% off and 85% right in sign). Trends between faces are barely tested. No measured case had a halogen, a precursor or a large ligand, or was on Mo or a compound.", "In all 26 whole reactions that were checked against tabulated enthalpies (of metal halides, carbonyls and RuO₄), all four methods put the way from the gaseous precursor to the film too far uphill, by a mean 1.6 to 1.9 eV a molecule (47% to 57% of the mean size). Their spread doesn't show this error, and how it's shared among the steps is unknown.", "A random 75 early fragments were searched again, about three times as hard and from another seed. In rev-vdW-DF2 that found a state over 0.1 eV lower (3% of a mean formation energy) in 6 of them, by at most 0.8 eV. The larger ones among them had had about 50 to 65 starts on PET-MAD, where later ones have 112."], "first_starts_that_became_something_else_on_PET-MAD": {"Al(CH3)(Cp)* + CH3*": 10, "Al(Cp)* + 2 CH3*": 2, "Al(cyclo[CH2CHCHCHCHCH])(CH3)* + H*": 2}, "adsorption_energy_eV": {"reaction": "Al(CH3)2Cp(g) → Al(CH3)2(Cp)*", "rev-vdW-DF2": -1.86, "r²SCAN+rVV10": -1.9, "optB88-vdW": -1.92, "RPBE": -0.4, "range": "1.52 eV, 100% of their mean size (0.06 eV without RPBE)", "signs": "agree"}, "formation_energy_eV": {"reaction": "Al(solid) + 7 CH4(g) → Al(CH3)2(Cp)* + 8.5 H2(g)", "rev-vdW-DF2": 5.18, "r²SCAN+rVV10": 5.98, "optB88-vdW": 4.92, "RPBE": 7.41, "range": "2.49 eV, 42% of their mean size (1.06 eV without RPBE)", "signs": "agree"}, "desorption": {"about": "Whole, by detailed balance with an ideal gas, assuming that every collision sticks with no barrier, on 15 sites a nm². It may react sooner. The adsorbate's atoms vibrate harmonically on a rigid slab, with imaginary modes and those under 50 cm⁻¹ raised to that, which understates the entropy of what is loosely bound.", "°C": [200, 300, 400], "rev-vdW-DF2_zero_point_change_on_adsorbing_eV": -0.08, "free_energy_of_adsorption_at_10_Pa_eV": {"rev-vdW-DF2": [-0.36, -0.03, 0.3], "r²SCAN+rVV10": [-0.4, -0.07, 0.26], "optB88-vdW": [-0.42, -0.09, 0.24]}, "log10_rate_constant_per_s": {"rev-vdW-DF2": [0.0, 3.6, 6.0], "r²SCAN+rVV10": [-0.4, 3.2, 5.7], "optB88-vdW": [-0.6, 3.0, 5.6], "range": [0.6, 0.6, 0.4]}, "unbound_at_this_structure_or_too_weakly_bound_for_a_rate_in": ["RPBE"]}, "in_rev-vdW-DF2": {"bonded": "Al to 2 Al; C to 1 Al (×5)", "bonds_to_the_slab_Å": {"Al1–Al(s)": [2.74, 2.75], "C2–Al(s)": [2.18], "C10–Al(s)": [2.05], "C12–Al(s)": [2.05], "C14–Al(s)": [2.07], "C18–Al(s)": [2.05]}, "own_bonds_Å": {"Al1–C2": 2.2, "Al1–C6": 1.99, "C10–C12": 1.55, "C12–C14": 1.55, "Al1–C16": 1.98, "C14–C16": 1.53, "C10–C18": 1.55, "C16–C18": 1.54}, "bader_charge_e": -2.73, "bader_charges_e": {"Al1": 1.96, "C2": -0.9, "C6": -0.69, "C10": -0.59, "C12": -0.6, "C14": -0.57, "C16": -0.64, "C18": -0.6}, "work_function_eV": {"clean": 3.87, "with_it": 4.02}, "largest_move_of_a_slab_atom_Å": 0.41, "wavenumbers_cm-1": "69 93 111 133 135 155 173 177 204 242 270 294 356 384 409 466 514 543 576 596 626 639 663 673 728 765 824 882 891 905 910 971 985 996 1050 1120 1127 1163 1170 1182 1190 1213 1376 1389 1392 1399 2795 2884 2889 2907 2912 2924 2929 2934 2980 3000 3006", "poses_and_their_eV_above_it_on_the_structures_mesh": [["Al to 2 Al; C to 1 Al (×5)", 0.0], ["Al to 3 Al; C to 1 Al (×3)", 0.04], ["Al to 2 Al; C to 1 Al (×4)", 0.17], ["Al to 3 Al; C to 1 Al (×4)", 0.27], ["Al to 4 Al and 1 Ni; C to 1 Al (×6)", 0.41]], "structure_Å": "Al1 0.00 0.00 2.34; C2 0.34 2.18 2.37; H3 1.07 2.98 2.15; H4 -0.63 2.65 2.57; H5 0.74 1.80 3.34; C6 1.49 -0.79 3.39; H7 1.50 -1.89 3.32; H8 2.48 -0.44 3.07; H9 1.37 -0.53 4.45; C10 -3.90 -1.56 2.02; H11 -4.41 -2.06 2.87; C12 -4.24 -0.04 1.99; H13 -4.90 0.24 2.83; C14 -2.87 0.68 2.06; H15 -2.94 1.66 2.55; C16 -1.91 -0.29 2.76; H17 -2.12 -0.30 3.86; C18 -2.36 -1.64 2.14; H19 -2.02 -2.53 2.70; Al(s) 0.89 -0.93 -0.09; Al(s) 0.39 1.72 0.24; Al(s) -4.47 -2.40 0.24; Al(s) -5.10 0.38 0.18; Al(s) -2.36 0.98 0.08; Al(s) -1.71 -1.75 0.20"}, "notes_on_the_results": {"doubts": ["It has a ring that lies on the slab, and holds its Al by only one carbon, so it's well on the way to splitting."]}, "run_times": ["a search for a fragment's poses with the learned potential PET-MAD (109 atoms): 1,713 s on 16 vCPUs (Intel Xeon).", "relaxations with a learned potential, and not DFT (109 atoms): 39 s on one shared H100.", "rev-vdW-DF2 relaxation of a slab, 6 runs (90 to 109 atoms): 31 to 344 s each on 16 vCPUs (AMD EPYC, Intel Xeon).", "rev-vdW-DF2 single point on a slab, with a search for lower electronic states, 4 runs (90 to 109 atoms): 22 to 587 s each on 16 vCPUs (AMD EPYC, Intel Xeon).", "r²SCAN+rVV10 single point on a slab, with a search for lower electronic states, 2 runs (90 to 109 atoms): 209 to 684 s each on 16 vCPUs (Intel Xeon).", "optB88-vdW single point on a slab, with a search for lower electronic states, 2 runs (90 to 109 atoms): 67 to 123 s each on 16 vCPUs (Intel Xeon).", "RPBE single point on a slab, with a search for lower electronic states, 2 runs (90 to 109 atoms): 138 to 205 s each on 16 vCPUs (Intel Xeon).", "rev-vdW-DF2 force constants of an adsorbate by finite differences in the DFT code, 4 runs (109 atoms): 433 to 2,160 s each on 16 vCPUs (AMD EPYC, Intel Xeon)."]}